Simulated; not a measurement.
{"formula": "K3NdTb2S6", "space_group": "C2/m", "property": "effective masses", "method": {"name": "r²SCAN+rVV10 without spin–orbit coupling or phonons, as the bare bands' conductivity masses, averaged over each edge's carriers at 300 K", "program": "Our DFT code and BoltzTraP2 26.3.1", "known_error": "We have no test with 4f electrons in the core, and in our tests against HSE06 with spin–orbit coupling, r²SCAN's mean masses were 8% off for the electrons of 12 semiconductors and 13% off for the holes of nine, which were mostly too light."}, "notes": ["A carrier's mass is the harmonic mean over directions.", "The distance to the next band is the least at one k-point, among the states within 0.1 eV of the edge.", "Real 4f levels, which are left out, can lie within the gap, and then take the place of a band edge.", "Coordinates of k are in the reciprocal axes of the conventional cell.", "The remaining notes are on the crystal's structure and ground state.", "Nd and Tb are calculated as trivalent, with their 4f electrons held in the core, so those moments and levels are left out. Their PAW files are pslibrary's, regenerated with an added f projector that was set by agreement with VASP.", "The gap in r²SCAN+rVV10 is usually too narrow, but the 4f levels that are left out, above all Pr's and Tb's, can really lie inside a wide gap, and make the real one narrower still."], "structure": {"cell": {"a": 7.07, "b": 12.246, "c": 7.649, "beta": 107.96}, "sites": [["K", "2a", 0, 0, 0], ["K", "4g", 0, 0.3345, 0], ["Nd", "2d", 0, 0.5, 0.5], ["Tb", "4h", 0, 0.1668, 0.5], ["S", "4i", 0.228, 0, 0.7068], ["S", "8j", 0.2395, 0.3295, 0.707]], "relaxed_in": "r²SCAN+rVV10", "starting_structure": "a calculated one from the Alexandria database"}, "values": {"electron_mass_mₑ": 0.56, "electron_masses_by_direction_mₑ": {"along b": 0.5, "along a": 0.5, "normal to the ab plane": 0.72}, "electron_density_of_states_mass_mₑ": 1.4, "effective_density_of_conduction_states_at_300_K_per_cm3": 4.1e+19, "conduction_bottom_at": "zone-boundary point k = (0, 1, 0)", "distance_to_the_next_conduction_band_eV": 0.46, "hole_mass_mₑ": 0.91, "hole_masses_by_direction_mₑ": {"along a": 0.67, "along b": 0.67, "normal to the ab plane": 3.5}, "hole_density_of_states_mass_mₑ": 1.7, "effective_density_of_valence_states_at_300_K_per_cm3": 5.4e+19, "valence_top_at": "Γ", "distance_to_the_next_valence_band_eV": 0.0}, "ground_state": {"method": "r²SCAN+rVV10", "program": "our DFT code", "energy_above_hull_meV_per_atom": 3, "magnetic_order_without_4f_moments": "none"}, "notes_on_the_results": {"notes": ["Two bands meet at the valence top, to within 5 meV."]}, "run_times": {"this_property": ["Our DFT code, r²SCAN+rVV10 single point with band energies, 6 runs (12 atoms, 32 k-points): from 7 s (bands at 55 k-points) to 38 s (bands at 320 k-points) on 16 vCPUs (Intel Xeon), summing to 2.1 min.", "BoltzTraP2, band interpolation and Boltzmann transport (12 atoms, 6 bands, 720 irreducible k-points): 29 s on 4 vCPUs (AMD EPYC).", "Together these used 36 vCPU-minutes."]}}